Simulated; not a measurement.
{"material": "amorphous SiO₂/largely crystalline HfO₂ with an oxide layer of 50% Tc and 50% Y, at 3.6×10¹⁴ cations/cm²", "family": "thinner and thicker dipole layers between amorphous silica and largely crystalline hafnia", "design": {"dopant": "Tc", "codopant": "Y", "share": 50, "cations": 4}, "added_cations_1e14_per_cm2": {"Tc": 1.81, "Y": 1.81}, "method": "Learned potentials made this structure. NEP89 quenched the two films, and PET-MAD relaxed them, and then, with every mass set to 25 u, melted the middle of the stack at 5000 K, held it at 3200 K for 4.5 ps, cooled it to 1400 K in 9 ps and then to 100 K, and relaxed it. r²SCAN at 500 eV (PAW, Γ point, dipole correction) then relaxed it for up to 12 steps, towards 0.12 eV/Å. Atoms tagged 0 stayed where the potentials put them, and those tagged 2 moved as one body. The undoped stacks' and crystalline oxides' values were calculated beforehand in the DFT code, with the same PAW files. A threshold shift is the vacuum step of a blank, which is the same stack with a layer of HfO₂, less this stack's. In trials with Tc alone, at eight cations a cell, no chain of bonds joined the silica to the hafnia in 8 of 11 cells. The shift of such a cell is that of two separate faces with the oxide between them, and not of a bonded gate stack. The blank's layer has as many cations as this one. What HSE06 adds to the blank is taken from a blank with eight. No cell was tested for whether bonds still join the silica to the hafnia.", "check_against_measurements": "At this dose the method failed its check. With La, Al and Y, mean shifts from the blank were 0.165 V off, where predicting no shift gives 0.166, though the three came out in the measured order. From the stack with no layer, which wasn't the check's zero, they were 0.05 V off. The measured values were interpolated or scaled from other doses, and the other elements and quantities are unchecked at this one. No measured shift was compared for Tc. Measured with Y alone, in other stacks: −0.14 V for 0.1 nm of its oxide, and −0.22 V for 0.7 nm (Zheng et al., IEEE Transactions on Electron Devices, 2022).", "limits": "There is no silicon channel, gate metal or fixed charge, and the layer was put at the interface by hand. The potentials have no explicit long-range electrostatics. PET-MAD's energies favour large dipoles more than r²SCAN's do, so it probably exaggerates differences between layers. The slab's free faces can set its gap. The melt's height is fixed by an assumed volume for each oxide, which the added thickness mostly repeats.", "note": "This is one small glass. Its step scatters from glass to glass by 0.6 to 1.2 V, depending on the layer, so only the mean of many is a prediction. A state's shares are as the DFT code divides it among the atoms, and another division would give other shares.", "zero_of_the_shifts": "The blank only adds HfO₂ to HfO₂, which should shift nothing, yet its vacuum step lies 0.21 ± 0.05 V from that of the stack with no layer, for an unknown cause. So the zero of these shifts is unsure by about that much, and those from the blank were mostly more negative than the measured ones.", "threshold_shift_of_all_cells_V": {"mean": -0.266, "standard_error": 0.083, "cells": 114, "mean_from_the_stack_with_no_layer": -0.044}, "r2SCAN": {"vacuum_step_hafnia_less_silica_eV": 0.022, "slab_gap_eV": 0.664, "highest_filled_state_shares": {"Si": 0.0, "O": 0.95, "Hf": 0.05, "Tc": 0.0, "Y": 0.0}, "lowest_empty_state_shares": {"Si": 0.0, "O": 0.47, "Hf": 0.01, "Tc": 0.5, "Y": 0.02}, "threshold_shift_V": -1.282, "largest_force_left_eV_per_angstrom": 0.102, "dopants": {"Tc": {"effective_coordination_number": 4.08, "oxygen_bond_angstrom": 1.744, "share_of_its_oxygens_on_Si": 0.0, "share_of_its_oxygens_on_Hf": 0.67}, "Y": {"effective_coordination_number": 5.55, "oxygen_bond_angstrom": 2.262, "share_of_its_oxygens_on_Si": 0.64, "share_of_its_oxygens_on_Hf": 0.36}}, "Si_O_Si_bridges": 43, "oxygens_on_one_Si": 10, "O_O_bonds": 0}, "structure_from_the_learned_potentials": {"cell_angstrom": [10.5, 10.5, 29.0], "elements": "Si O Si O O O O O O Si O O O O Si Si O Si O Si O O O O Si O Si Si O O Si O O Si Si Si O O O Si O Si O O O Si Si Si Si O O O O O O O O O O O Si Si O O Si O O Si O O O O O O O Hf Hf O O Hf O O O Hf O O Hf O Hf O O Hf O Hf O O Hf Hf O O Hf O O Hf O O O O Hf Hf Hf O O O O O Hf O Hf O O O O O O O O Hf Hf O O O Hf Hf Hf O O O O O O Hf Hf O Tc O Tc O O O O O O O Y O Y O", "tags": "00010100001101010001111001111001111101100101001000011001000111011110001111212111112121212121211111221211212122221112212222211211122122121222122211111111111111", "positions_angstrom": [[9.522, 5.212, 6.576], [1.116, 10.161, 7.787], [8.882, 2.516, 6.57], [2.465, 9.343, 11.852], [2.77, 6.05, 5.744], [8.41, 1.213, 10.595], [8.828, 3.955, 5.793], [6.67, 3.954, 9.142], [2.35, 8.626, 5.862], [1.227, 9.735, 6.197], [0.046, 8.233, 12.465], [8.552, 6.284, 12.461], [7.623, 1.512, 6.303], [4.151, 8.344, 10.111], [9.323, 7.994, 6.516], [3.482, 4.501, 9.301], [2.025, 3.406, 5.482], [4.542, 7.228, 9.027], [2.175, 1.933, 7.532], [3.542, 9.738, 10.668], [0.201, 1.242, 9.354], [0.266, 5.077, 11.937], [4.474, 8.847, 14.704], [5.944, 7.46, 8.208], [6.15, 8.318, 6.828], [4.891, 10.38, 11.209], [9.294, 7.478, 13.292], [10.148, 8.044, 9.566], [2.801, 0.33, 9.685], [8.635, 5.38, 7.944], [1.447, 2.0, 6.075], [6.768, 0.367, 13.08], [5.847, 2.182, 11.271], [4.032, 10.472, 14.844], [9.385, 5.567, 11.263], [1.879, 5.13, 11.854], [1.71, 0.561, 5.354], [4.234, 3.116, 9.551], [7.625, 4.627, 14.4], [3.375, 7.465, 6.312], [9.518, 6.581, 5.734], [5.46, 0.922, 12.303], [7.717, 8.217, 6.408], [4.48, 5.746, 9.623], [3.365, 7.484, 7.938], [2.111, 4.739, 6.458], [1.5, 8.055, 11.693], [8.258, 4.146, 8.919], [6.875, 0.624, 7.469], [3.033, 4.495, 7.753], [9.944, 7.774, 8.022], [5.199, 0.338, 15.916], [2.256, 6.699, 12.128], [5.924, 9.937, 6.921], [8.842, 2.826, 8.167], [9.531, 9.474, 10.102], [4.935, 7.755, 5.857], [0.576, 4.932, 6.956], [10.242, 9.147, 5.828], [1.176, 7.997, 10.09], [9.205, 0.502, 9.425], [5.772, 2.637, 9.667], [5.98, 1.523, 8.461], [9.422, 6.797, 10.234], [2.934, 4.393, 14.594], [8.83, 4.323, 10.423], [8.27, 8.666, 13.619], [1.67, 0.915, 8.685], [10.326, 1.927, 6.198], [8.086, 10.448, 8.314], [2.261, 4.627, 10.362], [5.205, 8.858, 19.461], [6.631, 1.273, 17.914], [7.344, 4.069, 18.937], [1.587, 4.827, 23.641], [0.38, 6.106, 16.042], [8.592, 6.272, 22.111], [1.948, 7.481, 15.734], [8.613, 1.249, 19.956], [10.295, 0.284, 19.362], [1.716, 6.618, 19.911], [0.362, 0.458, 17.416], [6.835, 2.437, 21.635], [5.218, 10.449, 18.052], [1.58, 2.384, 23.579], [4.036, 6.292, 17.718], [3.335, 3.68, 23.218], [9.01, 9.091, 19.285], [6.837, 3.686, 23.222], [6.691, 6.994, 15.318], [5.09, 10.078, 23.638], [2.298, 2.132, 16.559], [10.334, 7.679, 21.62], [1.459, 9.152, 17.077], [5.027, 1.056, 19.967], [6.712, 9.119, 17.41], [3.246, 2.262, 19.501], [3.886, 7.248, 15.922], [6.84, 10.406, 21.825], [8.592, 10.084, 23.636], [6.826, 2.32, 19.515], [3.34, 5.15, 21.826], [9.917, 6.78, 14.566], [7.149, 8.027, 19.222], [10.336, 10.406, 21.814], [6.95, 6.589, 17.914], [3.334, 2.429, 21.63], [3.933, 5.646, 14.789], [5.09, 1.021, 22.116], [10.34, 8.933, 23.204], [1.587, 1.018, 22.103], [10.328, 2.433, 21.624], [0.081, 9.525, 15.393], [8.392, 0.66, 15.765], [1.161, 9.152, 19.127], [8.588, 2.391, 23.587], [5.09, 6.269, 22.114], [8.627, 6.62, 19.979], [3.341, 8.932, 23.208], [6.85, 7.685, 21.629], [3.343, 7.678, 21.625], [3.342, 10.402, 21.817], [5.084, 4.83, 23.646], [0.388, 2.187, 15.642], [0.185, 7.459, 17.502], [1.589, 7.636, 23.573], [1.504, 1.18, 20.022], [3.572, 7.549, 19.376], [10.37, 7.495, 19.531], [8.599, 7.641, 23.586], [6.839, 5.157, 21.832], [3.417, 1.034, 17.869], [8.588, 1.025, 22.109], [1.589, 6.264, 22.107], [5.698, 5.105, 18.549], [5.082, 2.387, 23.591], [3.386, 8.739, 17.557], [5.095, 7.637, 23.584], [8.589, 4.835, 23.643], [10.338, 5.151, 21.822], [5.091, 6.352, 20.027], [6.845, 8.934, 23.214], [10.335, 3.681, 23.214], [1.59, 10.078, 23.628], [7.362, 5.45, 15.829], [3.462, 3.016, 15.248], [10.033, 0.685, 15.32], [9.985, 0.901, 13.578], [8.959, 5.315, 16.586], [4.276, 0.865, 13.472], [2.566, 4.239, 13.004], [2.185, 3.264, 18.126], [1.55, 4.663, 15.442], [2.542, 0.144, 15.515], [8.663, 10.366, 12.197], [6.098, 4.484, 16.507], [6.792, 9.383, 15.259], [4.84, 3.485, 19.317]]}, "structure_after_r2SCAN": {"cell_angstrom": [10.5, 10.5, 29.0], "elements": "Si O Si O O O O O O Si O O O O Si Si O Si O Si O O O O Si O Si Si O O Si O O Si Si Si O O O Si O Si O O O Si Si Si Si O O O O O O O O O O O Si Si O O Si O O Si O O O O O O O Hf Hf O O Hf O O O Hf O O Hf O Hf O O Hf O Hf O O Hf Hf O O Hf O O Hf O O O O Hf Hf Hf O O O O O Hf O Hf O O O O O O O O Hf Hf O O O Hf Hf Hf O O O O O O Hf Hf O Tc O Tc O O O O O O O Y O Y O", "tags": "00010100001101010001111001111001111101100101001000011001000111011110001111212111112121212121211111221211212122221112212222211211122122121222122211111111111111", "positions_angstrom": [[9.522, 5.212, 6.576], [1.116, 10.161, 7.787], [8.882, 2.516, 6.57], [2.668, 9.425, 11.874], [2.77, 6.05, 5.744], [8.46, 1.181, 10.606], [8.828, 3.955, 5.793], [6.67, 3.954, 9.142], [2.35, 8.626, 5.862], [1.227, 9.735, 6.197], [0.161, 8.542, 12.327], [8.805, 6.529, 12.283], [7.623, 1.512, 6.303], [4.257, 8.425, 10.064], [9.323, 7.994, 6.516], [3.476, 4.498, 9.314], [2.025, 3.406, 5.482], [4.542, 7.228, 9.027], [2.175, 1.933, 7.532], [3.679, 9.83, 10.645], [0.202, 1.197, 9.368], [0.335, 4.876, 12.042], [4.804, 9.228, 14.718], [5.944, 7.46, 8.208], [6.15, 8.318, 6.828], [5.016, 10.485, 11.208], [9.559, 7.631, 13.218], [10.324, 8.075, 9.527], [2.862, 0.382, 9.661], [8.635, 5.38, 7.944], [1.447, 2.0, 6.075], [6.981, 0.459, 13.032], [5.977, 2.275, 11.236], [4.375, 10.821, 14.889], [9.597, 5.55, 11.248], [1.925, 5.171, 11.898], [1.71, 0.561, 5.354], [4.246, 3.118, 9.548], [7.893, 5.511, 14.478], [3.375, 7.465, 6.312], [9.518, 6.581, 5.734], [5.656, 1.027, 12.276], [7.717, 8.217, 6.408], [4.462, 5.757, 9.631], [3.365, 7.484, 7.938], [2.111, 4.739, 6.458], [1.612, 8.243, 11.592], [8.258, 4.146, 8.919], [6.875, 0.624, 7.469], [3.033, 4.495, 7.753], [9.944, 7.774, 8.022], [5.579, 0.725, 15.913], [2.159, 6.787, 11.976], [5.924, 9.937, 6.921], [8.842, 2.826, 8.167], [9.496, 9.397, 10.076], [4.935, 7.755, 5.857], [0.576, 4.932, 6.956], [10.242, 9.147, 5.828], [1.351, 8.364, 9.978], [9.206, 0.438, 9.429], [5.787, 2.654, 9.648], [5.98, 1.523, 8.461], [10.079, 6.635, 10.173], [3.2, 4.699, 14.675], [8.83, 4.406, 10.417], [8.542, 8.767, 13.718], [1.67, 0.915, 8.685], [10.326, 1.927, 6.198], [8.086, 10.448, 8.314], [2.293, 4.608, 10.413], [5.754, 9.394, 19.449], [7.152, 1.822, 17.879], [7.923, 4.578, 19.034], [2.178, 5.393, 23.663], [0.819, 6.61, 15.994], [9.183, 6.838, 22.133], [2.4, 7.901, 15.739], [9.195, 1.781, 19.956], [10.868, 0.793, 19.397], [2.298, 7.162, 19.93], [0.917, 0.989, 17.403], [7.426, 3.003, 21.657], [5.763, 10.984, 18.061], [2.171, 2.95, 23.601], [4.609, 6.722, 17.78], [3.927, 4.246, 23.24], [9.546, 9.616, 19.336], [7.428, 4.252, 23.244], [6.622, 7.516, 15.558], [5.681, 10.644, 23.66], [2.599, 2.475, 16.702], [10.925, 8.245, 21.642], [1.969, 9.565, 17.073], [5.614, 1.578, 19.972], [7.287, 9.641, 17.44], [3.799, 2.754, 19.525], [4.392, 7.564, 15.936], [7.431, 10.972, 21.847], [9.184, 10.65, 23.658], [7.423, 2.797, 19.534], [3.931, 5.716, 21.848], [10.457, 6.946, 14.318], [7.707, 8.56, 19.26], [10.927, 10.972, 21.836], [7.504, 7.083, 17.879], [3.926, 2.995, 21.652], [4.227, 5.933, 14.836], [5.681, 1.587, 22.138], [10.931, 9.499, 23.226], [2.179, 1.584, 22.125], [10.92, 2.999, 21.646], [0.415, 9.858, 15.519], [8.805, 1.086, 15.668], [1.671, 9.659, 19.113], [9.179, 2.957, 23.609], [5.681, 6.835, 22.136], [9.164, 7.152, 19.977], [3.932, 9.498, 23.23], [7.441, 8.251, 21.651], [3.934, 8.244, 21.647], [3.933, 10.968, 21.839], [5.675, 5.396, 23.668], [0.746, 2.543, 15.496], [0.65, 7.912, 17.527], [2.18, 8.202, 23.596], [2.079, 1.671, 20.046], [4.142, 8.045, 19.376], [10.93, 7.999, 19.556], [9.19, 8.207, 23.608], [7.43, 5.723, 21.854], [3.92, 1.491, 17.905], [9.179, 1.591, 22.131], [2.18, 6.83, 22.129], [6.266, 5.58, 18.683], [5.674, 2.953, 23.614], [3.879, 9.123, 17.549], [5.686, 8.203, 23.606], [9.18, 5.401, 23.665], [10.93, 5.717, 21.844], [5.741, 6.939, 20.054], [7.436, 9.5, 23.236], [10.926, 4.247, 23.236], [2.182, 10.644, 23.651], [7.681, 6.093, 16.038], [3.701, 3.294, 15.279], [10.446, 1.019, 15.241], [10.394, 1.026, 13.495], [9.376, 5.937, 16.548], [4.534, 1.145, 13.47], [2.761, 4.51, 13.096], [2.643, 3.696, 18.185], [1.873, 5.026, 15.593], [2.906, 0.491, 15.588], [8.921, 10.454, 12.243], [6.605, 4.892, 16.649], [7.112, 9.728, 15.281], [5.364, 3.999, 19.351]]}, "run_times": ["melt and quench of 2 cells with the learned potential PET-MAD, 64 runs (158 atoms): 2,080 to 5,128 s each on 4 vCPUs (AMD EPYC, Intel Xeon).", "r²SCAN relaxation, 128 runs (158 atoms): 125 to 677 s each on 16 vCPUs (AMD EPYC, Intel Xeon).", "HSE06 single point, 3 runs (158 atoms): 720 to 1,061 s each on 16 vCPUs (AMD EPYC)."]}